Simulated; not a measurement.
{"step": "Si2H6* → 2 SiH3*", "covered_by": "O*, 23 in the cell, or 17.0 a nm²", "face": "Mo₃Si(110)", "about": "Part of a network of reactions for the thermal atomic layer deposition of Mo3Si on itself. The slab was cut from the crystal at rev-vdW-DF2's lattice (a = 4.891 Å), and is 6.7 Å thick, with its lowest 44% of atoms held and Si outermost. In rev-vdW-DF2 it had the lowest surface energy of 15 endings of 5 low-index faces that aren't polar, each in its smallest cell, at chemical potentials midway between those of the film's equilibria with its two neighbouring solids. In rev-vdW-DF2's tests of this slab with Cl, CO and an adatom, a finer k-mesh than the energies' moved an energy of adsorption by up to 0.008 eV (0.5%), a wider cell (where the site was the same) by 0.005 eV (0.3%), and more held layers by 0.05 eV (3.1%), where the percentages are of those energies' mean size.", "method": "Plane-wave PAW DFT in our DFT code. rev-vdW-DF2 made the structures and vibrations, from starts that learned potentials proposed, and r²SCAN+rVV10, optB88-vdW and RPBE are single points on those structures. optB88-vdW is close kin to rev-vdW-DF2, so their agreement shows little. RPBE has no dispersion, so it binds large fragments too weakly, to the slab and to each other. A star marks what is adsorbed. Energies are electronic, with no zero-point energy unless they say so. PET-MAD ran with D3 dispersion. The slab is Mo48Si24, with its lowest 32 atoms held, in a cell of 1.35 nm² by 25 Å, with a dipole correction. Its k-mesh is 2×2 shifted for structures and 3×3 shifted for energies, which are extrapolated from a Gaussian smearing of 0.2 eV. Each energy had a search for lower electronic states. rev-vdW-DF2's also tested for a magnet, and the other methods have spin only where it found one. In a bond or a structure the slab's atoms are marked (s) and the layer's (l), and z is from the slab's highest atom under the layer alone. Atoms count as bonded within 1.22 times the sum of their covalent radii plus 0.1 Å, and hollows of different stacking aren't told apart. Wavenumbers are with the slab held still, so by the reduced mass the stretch of a bond to one of its atoms is too low, by up to about half where that atom is much the lighter. The layer is held still too, so the stretch of a heavy atom's bond to one of its light atoms can be several times too low. The layer's copies are spectators, and whatever the equation names is added to them. Every structure has that same count, which stay whole on the slab but are arranged anew, and its energy is taken against the layer alone, as its own search arranged it, which needn't be the lowest way. What is added can squeeze the spectators into the rest of a small cell, which can cost more than on a wide face at this coverage. Only a metal atom that is added, bare or in a complex, may bond to spectators, and not if one of its ligands is their like. Any other bond to one counts as another species, and so as another step. Whether such a layer would form, or last at a process's temperature, isn't tested here. Each reactant and product is at its lowest found, in a cell of its own with the whole layer. But Si2H6* was sought by landing the free molecule, so a lower form may lie behind a barrier. A path may pass through such a form, and the values still count from the given one.", "the_layer_alone_in_rev-vdW-DF2": {"copies_by_their_bonds": {"O to 2 Mo and 1 Si": 15, "O to 1 Mo and 1 Si": 3, "O to 2 Si": 2, "O to 1 Mo and 2 Si": 1, "O to 4 Mo and 1 Si": 1, "O to 3 Mo and 1 Si": 1}, "copies_under_a_slab_atom": 3, "it_rebuilds_the_face": "It moves atoms of the slab by up to about 1.2 Å."}, "search": "The learned potential PET-MAD began 36 scans and 80 guesses with the bonds half made, tried tops in 64 further arrangements of the spectators, and refined the lowest.", "known_errors": ["Against 15 barriers of small molecules on Ru, Rh, Ir and NiAl, derived from measurements (three are those of functionals that match molecular beams, one of them RPBE), the mean absolute error was 0.41 eV (46% of the mean size) in rev-vdW-DF2, 0.50 (55%) in r²SCAN+rVV10, 0.35 (39%) in optB88-vdW and 0.16 (18%) in RPBE. On average rev-vdW-DF2 put the 7 from the gas 0.56 eV (77%) too low, the 5 splittings on the surface 0.29 eV (31%) too low and the 3 recombinations 0.28 eV (22%) too high. In rev-vdW-DF2, 29 differences between them of over 0.2 eV (0.87 on average) were 58% off, and 86% had the right sign. So rev-vdW-DF2 missed our pass mark (0.2 eV and 25%, with differences under 50% off and 85% right in sign). RPBE met it. Trends between faces are barely tested. No measured case had a halogen, a precursor or a large ligand, or was on Mo or a silicide.", "That check is of clean faces. Among spectators only two values were checked, water's binding among O on Ru and CO's barrier to burning among O on Rh (with 0.44 of a layer, against the measured 0.5), and the mean absolute error was 0.18 eV (20% of the mean size) in rev-vdW-DF2, 0.33 (37%) in r²SCAN+rVV10, 0.18 (21%) in optB88-vdW and 0.27 (30%) in RPBE. These are too few for a pass.", "A lower arrangement may exist. A fragment that is no step's reactant has seldom had such a start.", "Of 161 random states and tops on covered faces, a search twice as long from another seed found one lower by over 0.1 eV for 29 (18%), by 1.12 eV at most, and only a higher one for 25. It found one for 1 of the 2 that had none.", "In 14 random cases with no spin in the narrower cells, VASP's r²SCAN+rVV10 gave the saddles' heights over their two ends within 0.008 eV of this program's on average (1.0% of their mean size), and 0.04 eV at worst."], "outcome": "Its barrier is unknown, which doesn't show that the step is slow. DFT converged no saddle on the lowest proposed path, and gave no sound estimate of its top.", "reaction_energy_eV": {"covered": {"r²SCAN+rVV10": -3.51, "optB88-vdW": -2.71, "RPBE": -3.23, "signs": "agree"}}, "notes": ["Si2H6* is bound differently on the clean face (Si to 2 Mo and 2 Si; H to 1 Mo; Si to 1 Mo and 1 Si; H to 1 Si), so the two faces' values are of unlike states."], "doubts": ["Some of these results are doubtful; see the notes after them."], "notes_on_the_results": {"doubts": ["Si2H6*, with the layer, moves an atom of the slab by about 1.76 Å, so it doesn't simply lie on the face as that was cut.", "On PET-MAD 31 of 112 starts of Si2H6* broke up, so it may split where it reaches the slab, as most of those starts put it in a ready hole in the layer. Its state is only the lowest that stayed whole.", "SiH3*, with the layer, moves an atom of the slab by about 1.77 Å, so it doesn't simply lie on the face as that was cut."]}, "run_times": ["a search for a fragment's layers with the learned potential PET-MAD (104 atoms): 3,660 s on 16 vCPUs (AMD EPYC).", "anneals by molecular dynamics, and relaxations with a learned potential, and not DFT (95 atoms): 125 s on one shared H100.", "relaxations with a learned potential, and not DFT (95 atoms): 3 s on one shared H100.", "rev-vdW-DF2 relaxation of a slab in our DFT code, 4 runs (95 atoms): 105 to 137 s each on 16 vCPUs (AMD EPYC).", "rev-vdW-DF2 single point on a slab in our DFT code, with a search for lower electronic states, 3 runs (95 atoms): 63 to 1,166 s each on 16 vCPUs (AMD EPYC, Intel Xeon).", "a search for a fragment's poses with the learned potential PET-MAD (80 atoms): 496 s on 16 vCPUs (AMD EPYC).", "a search for a step's saddles with the learned potential PET-MAD, 2 runs (80 to 103 atoms): 965 to 2,471 s each on 16 vCPUs (AMD EPYC).", "a search for a fragment's poses among spectators with the learned potential PET-MAD (103 atoms): 1,325 s on 16 vCPUs (AMD EPYC).", "rev-vdW-DF2 search for a saddle and its ends in our DFT code, with the learned potential PET-MAD choosing the steps (103 atoms): 2,803 s on 16 vCPUs (Intel Xeon).", "r²SCAN+rVV10 single point on a slab in our DFT code, with a search for lower electronic states (95 atoms): 768 s on 16 vCPUs (Intel Xeon).", "optB88-vdW single point on a slab in our DFT code, with a search for lower electronic states (95 atoms): 69 s on 16 vCPUs (AMD EPYC).", "RPBE single point on a slab in our DFT code, with a search for lower electronic states (95 atoms): 66 s on 16 vCPUs (Intel Xeon).", "rev-vdW-DF2 relaxation of a held top in our DFT code, with the learned potential PET-MAD choosing the steps (103 atoms): 260 s on 16 vCPUs (AMD EPYC)."]}